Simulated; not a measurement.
{"formula": "BaSi4O9", "space_group": "P321", "property": "thermal expansion", "method": {"name": "the quasi-harmonic approximation to first order (Grüneisen's relation), by finite displacements in r²SCAN", "program": "The DFT code for the forces and stresses, with our own scripts for the phonons and their sums", "known_error": "In our test of r²SCAN on 31 insulators without moments, mostly simple and all bonded in three dimensions, the mean coefficient near 300 K was typically 9% from the measured one, and nine in ten were within 20%, while the seven whose axes were compared, all uniaxial, were typically 1 × 10⁻⁶/K off along an axis and 4 at worst, which a crystal that expands more may exceed."}, "notes": ["The phonons are frozen waves at 2 special wavevectors, in supercells of up to 84 atoms, with the crystal pulled and pushed by up to 0.8%.", "The modes and the stiffness are kept as at 0 K, so above 300 K a real crystal's coefficient usually rises further than these do.", "The full quasi-harmonic approximation, which lets the crystal soften as it swells and here, as a simplification, takes each frequency as a straight line in the strain, tends to overshoot in insulators.", "The listed modes are at the volume of 0 K, and their Grüneisen parameters are for pressure from all sides. A single mode's is less sure than a group's, above all at a low frequency.", "Left out are defects, melting and other changes of phase, and any anharmonicity beyond the modes' shift with strain.", "A mean coefficient is over the directions, and at one temperature unless a range is named. The bulk moduli are Reuss's bound. Those at 0 and 300 K are the static lattice's at those temperatures' volumes, so they have only the softening that comes from swelling. The modes are grouped by frequency, and their Grüneisen parameters are weighted by heat capacity. Those, the thermal pressures and any compliances are at the volume of 0 K with zero-point motion, and the mean coefficient is the thermal pressure over three times the modulus there.", "The remaining notes are on the crystal's structure and ground state.", "The measured crystal that matches it was made under high pressure, and may be only metastable at normal pressure.", "A real form can lie above another if it is made at high pressure or temperature. DFT can also misrank two forms, as r²SCAN puts rutile above anatase, and hcp Co above bcc.", "The gap in r²SCAN is typically 20 to 30% too narrow, by our tests."], "values": {"mean_linear_expansion_at_300_K_1e-6_per_K": 4.7, "expansion_by_axis_at_300_K_1e-6_per_K": {"a": 5.0, "b": 5.0, "c": 4.1}, "thermal_pressure_by_axis_at_300_K_MPa_per_K": {"a": 1.7, "b": 1.7, "c": 1.6}, "compliances_at_0_K_per_TPa": {"S11 + S12": 4.15, "S13": -1.28, "S33": 5.23}, "mean_linear_expansion_by_temperature_1e-6_per_K": {"100 K": 2.3, "200 K": 3.6, "300 K": 4.7, "400 K": 5.4, "500 K": 5.8, "700 K": 6.3, "1000 K": 6.6, "1300 K": 6.8}, "mean_linear_expansion_from_300_to_1000_K_1e-6_per_K": 6.1, "fully_quasi_harmonic_expansion_at_300_K_1e-6_per_K": 4.7, "mean_gruneisen_parameter_at_300_K": 0.77, "mean_frequency_by_third_of_the_modes_cm-1": {"lowest": 198, "middle": 482, "highest": 878}, "gruneisen_parameter_by_third_of_the_modes": {"lowest": 1.0, "middle": 0.5, "highest": 0.7}, "part_of_mean_expansion_by_third_of_the_modes_1e-6_per_K": {"lowest": 2.9, "middle": 1.1, "highest": 0.7}, "thermal_pressure_at_300_K_MPa_per_K": 1.7, "zero_point_swelling_percent_of_volume": 0.69, "volume_at_300_K_Å3_per_atom": 11.86, "density_at_300_K_g_per_cm3": 3.94, "static_bulk_modulus_GPa": 122, "bulk_modulus_at_0_K_GPa": 119, "bulk_modulus_at_300_K_GPa": 118, "heat_capacity_at_constant_pressure_at_300_K_J_per_K_mol_atoms": 15.5, "specific_heat_at_300_K_J_per_g_K": 0.55, "calculated_wavevectors": [{"at": "M", "percent_of_zone": 50.0, "modes_as_cm-1_and_gruneisen_parameter": [[48, 2.8], [54, 2.7], [55, 2.9], [68, 0.7], [72, 1.2], [82, -0.1], [86, 0.6], [90, 2.3], [100, 1.5], [103, 1.7], [103, 2.1], [113, 2.3], [117, 1.2], [127, 2.1], [128, 2.7], [141, 1.0], [143, 1.8], [163, 0.8], [185, 0.65], [190, 0.14], [194, 0.7], [209, 0.94], [212, 0.8], [223, 0.39], [225, 0.23], [227, 0.42], [231, 0.29], [236, 0.44], [243, 0.29], [244, 0.6], [250, 0.4], [260, 0.76], [265, 0.68], [283, 0.34], [289, 0.26], [294, 0.54], [301, 0.48], [302, 0.48], [306, 0.31], [315, 0.28], [316, 0.24], [324, 0.1], [338, 0.16], [345, 0.18], [353, 0.58], [364, 0.36], [366, 0.37], [372, 0.33], [393, 0.23], [395, 0.09], [402, 0.06], [442, 0.4], [447, 0.24], [453, 0.36], [457, 0.24], [460, 0.31], [464, 0.32], [476, 0.42], [478, 0.45], [487, 0.68], [488, 0.61], [491, 0.46], [499, 0.46], [500, 0.29], [508, 0.76], [510, 0.91], [512, 0.63], [515, 0.65], [517, 0.57], [519, 0.68], [520, 0.49], [522, 0.54], [524, 0.73], [533, 0.39], [538, 0.51], [573, 0.31], [577, 0.34], [579, 0.42], [589, 0.69], [590, 0.75], [598, 0.95], [608, 0.84], [609, 0.93], [616, 0.86], [621, 0.9], [625, 0.96], [637, 0.93], [649, 0.89], [665, 0.87], [665, 0.87], [668, 0.86], [680, 0.95], [682, 0.92], [730, 0.58], [739, 0.6], [745, 0.63], [784, 0.61], [788, 0.62], [797, 0.62], [884, 0.64], [888, 0.65], [902, 0.7], [913, 0.77], [919, 0.77], [924, 0.7], [934, 0.69], [949, 0.64], [950, 0.65], [953, 0.66], [965, 0.56], [969, 0.55], [971, 0.73], [977, 0.78], [981, 0.67], [983, 0.68], [994, 0.77], [1000, 0.68], [1004, 0.58], [1006, 0.65], [1021, 0.61], [1027, 0.66], [1033, 0.63], [1041, 0.58], [1072, 0.64], [1080, 0.51], [1084, 0.5]]}, {"at": "L", "percent_of_zone": 50.0, "modes_as_cm-1_and_gruneisen_parameter": [[74, 2.7], [76, 3.1], [76, 2.6], [90, 3.1], [90, 3.2], [91, 3.6], [95, 1.6], [99, 1.4], [99, 1.7], [127, 0.3], [147, 0.8], [153, 0.6], [170, 1.06], [170, 0.8], [171, 0.96], [187, 0.89], [187, 0.66], [190, 1.01], [195, 0.55], [199, 0.5], [205, 0.63], [216, 0.64], [217, 0.57], [228, 0.65], [239, 0.32], [242, 0.72], [245, 0.23], [257, 0.49], [268, 0.53], [275, 0.44], [277, 0.75], [285, 0.33], [299, 0.17], [301, 0.01], [301, 0.18], [302, 0.14], [305, -0.1], [305, -0.03], [311, -0.02], [313, 0.06], [315, 0.03], [321, 0.1], [329, 0.11], [331, 0.32], [336, 0.5], [344, 0.46], [344, 0.32], [349, 0.49], [352, 0.27], [367, 0.7], [371, 0.22], [377, 0.26], [378, 0.25], [385, 0.31], [395, 0.45], [399, 0.34], [410, 0.28], [418, 0.09], [424, 0.43], [433, 0.79], [486, 0.66], [491, 0.62], [497, 0.63], [507, 0.59], [509, 0.63], [516, 0.57], [522, 0.57], [523, 0.65], [530, 0.75], [531, 0.69], [533, 0.58], [537, 0.53], [543, 0.63], [549, 0.46], [551, 0.59], [568, 0.93], [577, 0.79], [579, 0.85], [597, 0.72], [602, 0.73], [609, 0.76], [612, 0.72], [618, 0.78], [629, 0.83], [637, 0.67], [645, 0.73], [649, 0.7], [677, 0.91], [685, 0.72], [689, 0.77], [697, 0.8], [702, 0.83], [703, 0.85], [735, 0.62], [739, 0.67], [741, 0.7], [746, 0.58], [747, 0.66], [753, 0.64], [873, 0.6], [884, 0.72], [885, 0.72], [902, 0.71], [903, 0.73], [905, 0.67], [920, 0.78], [921, 0.77], [924, 0.81], [944, 0.66], [945, 0.61], [955, 0.54], [969, 0.6], [975, 0.56], [981, 0.67], [982, 0.67], [990, 0.55], [991, 0.64], [1004, 0.59], [1016, 0.65], [1020, 0.67], [1037, 0.58], [1038, 0.61], [1039, 0.54], [1070, 0.57], [1114, 0.59], [1120, 0.58]]}]}, "structure": {"cell": {"a": 11.266, "c": 4.487}, "sites": [["Ba", "3e", 0.3343, 0, 0], ["Si", "1a", 0, 0, 0], ["Si", "2d", "1/3", "2/3", 0.9032], ["Si", "3f", 0.8188, 0, 0.5], ["Si", "6g", 0.1477, 0.6649, 0.4125], ["O", "3f", 0.5289, 0, 0.5], ["O", "6g", 0.0713, 0.1491, 0.7657], ["O", "6g", 0.1114, 0.7863, 0.33], ["O", "6g", 0.186, 0.6018, 0.1308], ["O", "6g", 0.2586, 0.7406, 0.6759]], "relaxed_in": "r²SCAN", "starting_structure": "a measured one from the Crystallography Open Database"}, "ground_state": {"method": "r²SCAN", "program": "dft", "energy_above_hull_meV_per_atom": 30, "magnetic_order": "none"}, "notes_on_the_results": {"notes": ["As a check, a set that samples the zone more coarsely (one special wavevector, in a supercell of 84 atoms) gives a mean coefficient of 4.6 × 10⁻⁶/K and a mean Grüneisen parameter of 0.76, both at 300 K. Along an axis the two sets' coefficients differ by up to 0.3 × 10⁻⁶/K. Both sets were chosen by the learned potentials PET-OMAD and PET-MAD, which give 3.8 and 5.1 × 10⁻⁶/K for the mean coefficient at 300 K, on structures that the potentials relaxed and DFT didn't.", "In the coarser set of wavevectors, the Grüneisen parameters of the groups of modes differ by up to 0.02, and their mean frequencies by up to 5%.", "Modes with a negative Grüneisen parameter cancel under 1% of what the rest adds to the mean coefficient. In the coarser set that share is 1%.", "In DFT the crystal has no imaginary mode at the wavevectors that were calculated for these numbers, near the volume that zero-point motion gives it. It is stable throughout the zone in the learned potentials PET-OMAD, PET-MAD and PET-OMat, on structures that the potentials relaxed and DFT didn't.", "A separate calculation of its harmonic spectrum, by frozen waves, found no imaginary mode at its own wavevectors.", "The remaining notes are on the crystal's structure and ground state.", "The crystal's relaxation began in space group P3 with 42 atoms in the primitive cell, and ended within 0.03 Å of the higher symmetry of space group P321.", "Another structure of this formula, one from the Materials Project in space group P-6c2, lies 21 meV per atom below the crystal."]}, "run_times": {"this_property": ["The learned potential PET-OMAD, relaxation, and quasi-harmonic phonons in supercells (42-atom unit cell): 3.6 min on 16 vCPUs (Intel Xeon).", "The learned potential PET-MAD, relaxation, and quasi-harmonic phonons in supercells (42-atom unit cell): 5.0 min on 16 vCPUs (Intel Xeon).", "The learned potential PET-OMat, relaxation, and quasi-harmonic phonons in supercells (42-atom unit cell): 4.3 min on 16 vCPUs (Intel Xeon).", "r²SCAN single point, 648 runs: from 9 s (84 atoms, 10 k-points) to 35 s (84 atoms, 12 k-points) on 16 vCPUs, summing to 3.3 h.", "Together these used 56 vCPU-hours."]}}